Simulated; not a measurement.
{"formula": "MnFe3Si8", "space_group": "P4/mmm", "property": "plasma frequency and Fermi velocity", "method": {"name": "r²SCAN", "program": "The DFT code and BoltzTraP2 26.3.1", "known_error": "In our tests on 28 metals, its plasma frequencies missed the measured ones by 13% in the median and were mostly too high, most of all in the magnets Fe and FeSn, at 1.7 and 2.6 times the measured."}, "notes": ["BoltzTraP2 interpolated the bands from 364 irreducible k-points. The sums over the Fermi surface are at 300 K, without spin–orbit coupling. The plasma frequency is Drude's, unscreened. All electrons are taken to have one mean free path λ, which isn't calculated. Correlations that make electrons heavier are left out.", "These are the figures of the magnetic order that is given, and can change much with that order.", "The remaining notes are on the crystal's structure and ground state.", "r²SCAN puts the magnetic metals Cr, Fe and Co too low in energy beside many of their compounds, so one that has been made can seem unstable, most of all where that element is among its competing phases.", "r²SCAN can give a metal moments that are too large, or that the real one lacks, and can choose the wrong order."], "caution": "The crystal's structure or ground state is in some doubt; see the notes after the results.", "values": {"plasma_frequency_eV": 2.07, "rms_fermi_velocity_1e5_m_per_s": 2.55, "resistivity_times_mean_free_path_1e-16_ohm_m2": 38.6, "lowest_plasma_frequency_eV": 1.71, "highest_plasma_frequency_eV": 2.23, "resistivity_times_mean_free_path_along_best_axis_1e-16_ohm_m2": 33.3, "resistivity_times_mean_free_path_along_worst_axis_1e-16_ohm_m2": 56.8, "spin_polarisation_of_current_percent": -18}, "structure": {"cell": {"a": 2.699, "c": 20.408}, "sites": [["Mn", "1a", 0, 0, 0], ["Fe", "1b", 0, 0, 0.5], ["Fe", "2g", 0, 0, 0.2508], ["Si", "2h", 0.5, 0.5, 0.0681], ["Si", "2h", 0.5, 0.5, 0.1831], ["Si", "2h", 0.5, 0.5, 0.318], ["Si", "2h", 0.5, 0.5, 0.4326]], "relaxed_in": "r²SCAN", "starting_structure": "a calculated one from the Materials Project"}, "ground_state": {"method": "r²SCAN", "program": "dft", "energy_above_hull_meV_per_atom": 67, "magnetic_order": "ferromagnetic", "kind_of_order_is_decided_in_this_method": false}, "notes_on_the_results": {"notes": ["The plasma frequency is 2.23 eV in the ab plane and 1.71 along c, with a root mean square of 2.07.", "The resistivity times λ is 33.3 × 10⁻¹⁶ Ω m² in the ab plane and 56.8 along c, with a harmonic mean of 38.6.", "The mean plasma frequency is 1.33 eV for the majority spin and 1.59 eV for the minority spin, which add in squares. In these sums the two spins have 0.16 and 0.16 states per eV and atom, with root-mean-square velocities of 2.32 and 2.77 × 10⁵ m/s. With one relaxation time, the current's spin polarisation is 18%, in favour of the minority spin.", "The remaining notes are on the crystal's structure and ground state.", "The magnetic order is undecided, since the lowest states are too close to rank with confidence."]}, "run_times": {"this_property": ["r²SCAN single point with band energies, 5 runs (12 atoms, 676 k-points, spin-polarised): from 16 s (bands at 77 k-points) to 30 s (bands at 320 k-points) on 16 vCPUs (AMD EPYC), summing to 2.0 min.", "BoltzTraP2, band interpolation and Boltzmann transport, 3 runs (12 atoms): from 5 s (12 bands, 77 irreducible k-points) to 7 s (13 bands, 161 irreducible k-points) on 4 vCPUs (AMD EPYC), summing to 18 s.", "Together these used 34 vCPU-minutes."]}}